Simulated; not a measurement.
{"formula": "Li2Bi(CO3)(PO4)", "space_group": "P2_1", "property": "Bader charges", "method": {"name": "r²SCAN, with Bader's analysis of the density", "program": "our DFT code", "known_error": "In our tests on over 100 crystals, our DFT code's and VASP's mean charges of an element differed by 0.01 e in the median, and by about 0.3 e at most, in perchlorates, where our DFT code's match a calculation with all the electrons."}, "notes": ["Sites are numbered by element in the order of the structure's list, and are given only where an element's atoms differ by 0.05 e or more.", "A Bader charge is not an oxidation state: in a salt it's usually smaller, and in an alloy it also counts how the atoms share the space.", "Our own script averages the atoms' charges, and gives any maximum of the density on a bond between two like atoms of a non-metal or metalloid to those atoms.", "The values leave out spin–orbit coupling.", "The remaining notes are on the crystal's structure and ground state.", "With spin–orbit coupling a gap in r²SCAN is usually too narrow, so it needn't be nearer the real one than the gap without."], "caution": "The crystal's structure or ground state is in some doubt; see the notes after the results.", "values": {"mean_charges_e": {"Li": 0.91, "Bi": 2.12, "C": 2.35, "P": 3.87, "O": -1.45}, "charges_of_unlike_sites_e": {"O1": -1.54, "O2": -1.33, "O3": -1.54, "O4": -1.52, "O5": -1.32, "O6": -1.54, "O7": -1.36}, "mean_basin_volumes_Å3": {"Li": 3.3, "Bi": 18.6, "C": 3.5, "P": 2.8, "O": 16.6}}, "structure": {"cell": {"a": 4.817, "b": 6.874, "c": 9.112, "beta": 99.96}, "sites": [["Li", "2a", 0.1384, 0, 0.07], ["Li", "2a", 0.3186, 0.7825, 0.7727], ["Bi", "2a", 0.225, 0.6431, 0.3436], ["C", "2a", 0.4039, 0.6084, 0.0516], ["P", "2a", 0.2279, 0.152, 0.3842], ["O", "2a", 0.0754, 0.3233, 0.296], ["O", "2a", 0.1527, 0.6761, 0.062], ["O", "2a", 0.1409, 0.9693, 0.2892], ["O", "2a", 0.162, 0.1355, 0.5427], ["O", "2a", 0.4415, 0.0446, 0.8287], ["O", "2a", 0.45, 0.6864, 0.5951], ["O", "2a", 0.4882, 0.6067, 0.9278]], "relaxed_in": "r²SCAN", "starting_structure": "a calculated one from the Alexandria database"}, "ground_state": {"method": "r²SCAN", "program": "our DFT code", "energy_above_hull_meV_per_atom": 41, "magnetic_order": "none"}, "notes_on_the_results": {"notes": ["The remaining notes are on the crystal's structure and ground state.", "Learned potentials relaxed some other structures of this formula and put them higher, and DFT didn't calculate them, so one may still be lower.", "Without spin–orbit coupling, a wide gap in r²SCAN of an oxide of Bi is typically within about 10% of the measured edge of absorption."]}, "run_times": {"this_property": ["Our DFT code, r²SCAN single point with Bader charges (24 atoms, 140 k-points): 20 s on 16 vCPUs (Intel Xeon)."]}}